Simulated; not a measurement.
{"formula": "La6Al7", "space_group": "R-3m", "property": "magnetic ground state among collinear orders", "method": {"name": "r²SCAN", "program": "dft", "known_error": "On metals with no moment on V to Ni or in an f shell in our tests, it told rightly whether a magnet has a net moment or is an antiferromagnet in 4 of 7, gave moments to 7 of 18 that have no magnetic order, and made weak magnets' moments several times too large. Its competing phases and elements may have used any of our builds. Put on one zero, their energies agreed within 0.13 meV per atom in nine of ten, but about one magnetic run in fifty ended in another state."}, "notes": ["The moments are spins alone, and a site's is that within a sphere whose radius is about 0.4 of its atom's shortest bond.", "A label such as La1 counts that element's sites, in the structure's order.", "The polarisation is averaged over about 0.1 eV."], "caution": "Some of these results are doubtful; see the notes after them.", "structure": {"cell": {"a": 5.861, "c": 33.089}, "sites": [["La", "6c", 0, 0, 0.1646], ["La", "6c", 0, 0, 0.3537], ["La", "6c", 0, 0, 0.4467], ["Al", "3a", 0, 0, 0], ["Al", "18h", 0.1643, 0.8357, 0.7363]], "relaxed_in": "r²SCAN", "starting_structure": "a calculated one from the Alexandria database"}, "values": {"magnetic_order": "ferromagnetic", "kind_of_order_is_decided_in_this_method": false, "net_moment_μB_per_formula_unit": 0.48, "magnetisation_T": 0.017, "site_moments_μB": {"La1": 0.1}, "spin_polarisation_at_fermi_level_percent": 3, "list_of_orders": [{"order": "parallel spins", "energy_meV_per_magnetic_atom": 0}, {"order": "no moments", "energy_meV_per_magnetic_atom": 3.4}]}, "ground_state": {"method": "r²SCAN", "program": "dft", "energy_above_hull_meV_per_atom": 66}, "notes_on_the_results": {"notes": ["By their coarse meshes of k-points, the list's energies can be several meV off.", "The magnetic order is undecided, since the lowest states are too close to rank with confidence. One of them has no moments, and the values are for another. DFT often gives a metal weak moments that the real one lacks, so this one's may not be real.", "No state is clearly lower than this one, of those found from six collinear starts. The list's distances and energies, per magnetic atom, are from rougher runs with fewer k-points, on the structure relaxed from parallel spins. With the full k-points, and relaxed only where that promised a gain, the best other state lies 2.2 meV per magnetic atom higher. One rougher run, whose opposed spins are slight within the atomic spheres, ended 2.5 meV per magnetic atom above parallel spins, and isn't counted among the other states. The atoms that count as magnetic here are 1/3 of the La."]}}